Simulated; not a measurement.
{"formula": "SrCuScS3", "space_group": "Cmcm", "property": "Bader charges", "method": {"name": "r²SCAN, with Bader's analysis of the density", "program": "our DFT code", "known_error": "In our tests on over 100 crystals, our DFT code's and VASP's mean charges of an element differed by 0.01 e in the median, and by about 0.3 e at most, in perchlorates, where our DFT code's match a calculation with all the electrons."}, "notes": ["A Bader charge is not an oxidation state: in a salt it's usually smaller, and in an alloy it also counts how the atoms share the space.", "Our own script averages the atoms' charges, and gives any maximum of the density on a bond between two like atoms of a non-metal or metalloid to those atoms.", "The remaining notes are on the crystal's structure and ground state.", "r²SCAN puts Cu's and Ag's filled d levels too high, so such a compound's gap is typically 0.6 to 1.1 eV too narrow, and can close."], "structure": {"cell": {"a": 3.827, "b": 12.907, "c": 9.745}, "sites": [["Sr", "4c", 0, 0.2522, 0.25], ["Cu", "4c", 0, 0.5292, 0.25], ["Sc", "4a", 0, 0, 0], ["S", "4c", 0, 0.9276, 0.25], ["S", "8f", 0, 0.3679, 0.5587]], "relaxed_in": "r²SCAN", "starting_structure": "a calculated one from the Open Quantum Materials Database"}, "values": {"mean_charges_e": {"Sr": 1.55, "Cu": 0.42, "Sc": 1.86, "S": -1.28}, "mean_basin_volumes_Å3": {"Sr": 18.2, "Cu": 12.4, "Sc": 10.1, "S": 26.5}}, "ground_state": {"method": "r²SCAN", "program": "our DFT code", "energy_above_hull_meV_per_atom": 0, "magnetic_order": "none"}, "notes_on_the_results": {"notes": ["The remaining notes are on the crystal's structure and ground state.", "The crystal's relaxation began in space group Pnma with 24 atoms in the primitive cell, and ended within 0.03 Å of the higher symmetry of space group Cmcm."]}, "run_times": {"this_property": ["Our DFT code, r²SCAN single point with Bader charges (12 atoms, 160 k-points): 24 s on 4 vCPUs (AMD EPYC)."]}}